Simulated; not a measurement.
{"formula": "Ag3Sn", "space_group": "Pmmn", "property": "dilute substitutional solute", "of": {"solute": "Ru"}, "method": {"name": "r²SCAN supercell, relaxed in a fixed cell and corrected for its strain", "program": "dft", "known_error": "In pure non-magnetic metals, plain r²SCAN missed 22 measured heats of solution by 0.13 eV on average and up to 0.5, 32 changes of volume by 0.6 Å³ and up to 3.8, with transition metals' the worst, and 18 bindings with a vacancy by 0.07 eV and up to 0.2, and all three heats at saturation were 0.3 to 0.7 eV too high; no compound was checked."}, "notes": ["One atom of Ru took the place of one of Ag or Sn in a supercell of 48 atoms that repeats every 9.3 Å, and the atoms were relaxed in the fixed cell. Each of three unlike sites was calculated.", "No site between the atoms was calculated. Each relaxation kept its starting symmetry, so a lower form with less would have been missed. Zero-point motion and the entropy of vibrations are left out.", "An element's sites are numbered in the order in which the structure lists them.", "The values leave out spin–orbit coupling.", "The remaining notes are on the crystal's structure and ground state.", "r²SCAN puts grey tin, the reference for Sn, about 0.1 eV per atom too far below white tin, the metal (against the real difference in Mehl et al., arXiv:2010.07168). So a metal's formation energy can be about 0.1 eV too high for each Sn atom, as our fit to measured intermetallics also finds, with a wide scatter. That changes its energy above the hull only where elemental Sn is a competing phase."], "values": {"replaces": "Ag", "site": ["Ag", "4e", 0.25, 0.0004, 0.6623], "heat_of_solution_from_its_element_eV": 0.86, "chemical_potential_of_the_replaced_atom_for_that_heat_from_its_element_eV": 0.0, "heat_of_solution_at_saturation_eV": 1.42, "change_of_volume_Å3_per_solute_atom": -5.2}, "structure": {"origin_choice": 2, "cell": {"a": 4.801, "b": 6.005, "c": 5.219}, "sites": [["Ag", "2a", 0.25, 0.25, 0.1731], ["Ag", "4e", 0.25, 0.0004, 0.6623], ["Sn", "2b", 0.25, 0.75, 0.1679]], "relaxed_in": "r²SCAN", "starting_structure": "a measured one from the Crystallography Open Database"}, "ground_state": {"method": "r²SCAN", "program": "dft", "energy_above_hull_meV_per_atom": 19, "magnetic_order": "none"}, "notes_on_the_results": {"notes": ["Its heat of solution on Ag2 is 0.86 eV, counted from hcp Ru (space group P6_3/mmc). That is for the growth of the host that favours the solute most, with a chemical potential, counted from the element at 0 K, of 0.00 eV for Ag, in equilibrium with elemental Sn. It would be 0.93 eV on Ag1 and 2.25 eV on Sn, in the growth that favours each. At saturation the heat on Ag2 is 1.42 eV, with chemical potentials, counted from the elements at 0 K, of −0.55 eV for Ru and 0.00 eV for Ag, in equilibrium with elemental Ag and solid Ru₃Sn₇ from the Materials Project. The higher that is, the less dissolves.", "Relaxing moves the nearest atoms: 8 Ag by between 0.05 Å inwards and 0.10 Å outwards; 4 Sn by 0.17 to 0.38 Å inwards. By the cell's stress and the host's bulk modulus, each atom of Ru would shrink the crystal by 5.2 Å³, or 28% of a mean atom's volume. The Ru has next to no moment."]}, "run_times": {"this_property": ["Choice of a supercell: 3 s on 16 vCPUs (Intel Xeon).", "r²SCAN single point, 9 runs: from 12 s (8 atoms, 1,134 k-points) to 9.8 min (48 atoms, 189 k-points, spin-polarised) on 16 vCPUs (AMD EPYC), summing to 24 min.", "r²SCAN relaxation in a fixed cell, 7 runs (48 atoms, 18 k-points): from 42 s (4 steps) to 3.1 min (spin-polarised, 4 steps) on 16 vCPUs (AMD EPYC), summing to 8.7 min.", "Together these used 8.7 vCPU-hours.", "Its runs, timed or not, include those on the perfect crystal, but not any shared ones behind its elements' energies and its competing phases."]}}